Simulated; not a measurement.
{"material": "β-Al₀.₇₅Ga₁.₂₅O₃/β-AlIn₀.₂₅Ga₀.₇₅O₃ on β-Al₀.₇₅Ga₁.₂₅O₃(010)", "family": "junctions of β-Ga₂O₃'s alloys", "design": {"substrate": "beta-Al0.75Ga1.25O3", "face": "010", "first": "beta-Al0.75Ga1.25O3", "second": "beta-AlIn0.25Ga0.75O3"}, "junction": "β-Al₀.₇₅Ga₁.₂₅O₃/β-AlIn₀.₂₅Ga₀.₇₅O₃ on β-Al₀.₇₅Ga₁.₂₅O₃(010)", "structure": "β-gallia", "substrate": "β-Al₀.₇₅Ga₁.₂₅O₃", "face": "(010)", "method": {"program": "dft", "version": "0.2.0 for most permittivities and relaxations of superlattices", "settings": "PAW at 520 eV. Each layer is relaxed in r²SCAN as a strained bulk crystal. Its band edges are those of a dielectric-dependent hybrid, which is PBE0 with its share of exact exchange set once to the inverse of the layer's electronic permittivity in r²SCAN. r²SCAN adds the shifts from a finer k-mesh and from spin–orbit coupling. The potentials at the atoms of an r²SCAN superlattice line up the two layers, whose middles are held while the interfaces relax, and the barriers are the mean of its two interfaces'."}, "check_against_measurements": {"summary": "The barrier for electrons was compared with 10 measured junctions of β-(Al,Ga)₂O₃ on β-Ga₂O₃ (Bhuiyan et al., 2020, 2021 and 2023; Wakabayashi et al., 2018), each a valence offset from photoemission plus measured gaps, with up to 52% Al, which was rounded to eighths. Its mean error was 0.07 eV in a value and 0.12 eV in a change between two junctions, but nine of the ten come from one laboratory and are uncertain by 0.15 to 0.2 eV, and four are on (100), which isn't offered here since its calculated value depends by up to 0.2 eV on where the alloy's cell is cut. The barrier for holes, on which the type of alignment rests, failed its check, and the face's effect, alloys with In or more Al, other substrates and the gaps are unchecked.", "properties": {"barrier for electrons": {"bar": "met", "least_change_taken_as_resolved": "0.2 eV"}}, "failed": {"barrier for holes": "an error in a change of 0.133 eV, against a bar of 0.06 and 0.125 for predicting no change"}}, "warnings": "An alloy is one small ordered cell, the interfaces are undoped, and the atoms don't vibrate. Whether a layer could be grown, or would relax its strain, separate or take another structure, is untested.", "definitions": "The barrier for electrons is the second layer's conduction edge less the first's, and that for holes is the first's valence edge less the second's. Of the four methods, the last is the result, and the only one that the check against measurements speaks of. The substrate only sets the lattice in the plane. Strain is positive under tension, against a lattice that in an alloy is interpolated linearly between calculated ones.", "barriers_from_the_first_layer_into_the_second_eV": {"r²SCAN": {"electrons": -0.171, "holes": 0.057}, "HSE06": {"electrons": -0.205, "holes": 0.058}, "dielectric-dependent hybrid": {"electrons": -0.195, "holes": 0.091}, "that hybrid with spin–orbit coupling": {"electrons": -0.194, "holes": 0.091}}, "calculated_alignment": "between straddling and staggered, as one barrier is under 0.1 eV", "layers": [{"material": "β-Al₀.₇₅Ga₁.₂₅O₃", "is_an_ordered_model_of_an_alloy": true, "strains_along_the_cell_vectors_in_the_plane_percent": [0.0, 0.0], "principal_strains_in_the_plane_percent": [-0.0, 0.0], "strain_along_the_growth_percent": -0.58, "mean_bonds_A": {"Al–O": 1.932, "Ga–O": 1.984, "Ga–O in tetrahedra": 1.841}, "electronic_permittivity_r2scan": 3.44, "share_of_exact_exchange": 0.29, "orbitals_of_the_edges_r2scan": {"valence": {"O 2p": 0.985, "Ga 3d": 0.005}, "conduction": {"O 2s": 0.309, "O 2p": 0.053, "Al 3s": 0.129, "Ga 4s": 0.496, "Ga 4p": 0.012}}, "gap_eV": {"r²SCAN": 3.689, "HSE06": 4.825, "dielectric-dependent hybrid": 5.972, "that hybrid with spin–orbit coupling": 5.973}, "structure_before_relaxing_A": {"symbols": ["O", "O", "O", "O", "O", "O", "O", "O", "O", "O", "O", "O", "Al", "Al", "Al", "Ga", "Ga", "Ga", "Ga", "Ga"], "cell": [[5.738, 0.0, 0.0], [-2.903396, 11.732079, 0.0], [0.0, 0.0, 2.991]], "positions": [[0.15212, 1.935793, 0.0], [2.728206, 2.02965, 0.0], [0.034582, 5.819111, 0.0], [2.800022, 5.912968, 0.0], [0.106397, 9.70243, 0.0], [2.682484, 9.796286, 0.0], [4.25172, 0.046928, 1.4955], [1.558095, 3.83639, 1.4955], [4.134182, 3.930247, 1.4955], [-1.299578, 7.801833, 1.4955], [1.276508, 7.895689, 1.4955], [-1.417117, 11.685151, 1.4955], [2.949113, 3.988907, 0.0], [-0.114509, 7.743172, 0.0], [1.337189, 1.877133, 1.4955], [1.497415, 9.854947, 1.4955], [4.300404, 1.055887, 0.0], [-1.4658, 10.676192, 0.0], [-0.014102, 4.810153, 1.4955], [2.848706, 6.921927, 1.4955]]}, "structure_after_relaxing_A": {"symbols": ["O", "O", "O", "O", "O", "O", "O", "O", "O", "O", "O", "O", "Al", "Al", "Al", "Ga", "Ga", "Ga", "Ga", "Ga"], "cell": [[5.738, 0.0, 0.0], [-2.903396, 11.732079, 0.0], [0.0, 0.0, 2.973587]], "positions": [[0.208004, 1.953868, 0.0], [2.710891, 2.075685, 0.0], [0.019542, 5.85516, 0.0], [2.798989, 5.834285, 0.0], [0.080509, 9.649936, 0.0], [2.70541, 9.78351, 0.0], [4.257364, 0.053898, 1.486793], [1.571164, 3.815975, 1.486793], [4.086894, 3.926455, 1.486793], [-1.266184, 7.754303, 1.486793], [1.24166, 7.859703, 1.486793], [-1.412066, 11.775427, 1.486793], [2.919724, 3.990357, 0.0], [-0.10968, 7.711602, 0.0], [1.368629, 1.90306, 1.486793], [1.4819, 9.856323, 1.486793], [4.317412, 1.122059, 0.0], [-1.453386, 10.705687, 0.0], [-0.030738, 4.787496, 1.486793], [2.850003, 6.906006, 1.486793]]}}, {"material": "β-AlIn₀.₂₅Ga₀.₇₅O₃", "is_an_ordered_model_of_an_alloy": true, "strains_along_the_cell_vectors_in_the_plane_percent": [-0.5, -1.04], "principal_strains_in_the_plane_percent": [-1.36, -0.38], "strain_along_the_growth_percent": 0.23, "mean_bonds_A": {"In–O": 2.119, "Al–O": 1.942, "Ga–O in tetrahedra": 1.832, "Al–O in tetrahedra": 1.788}, "electronic_permittivity_r2scan": 3.39, "share_of_exact_exchange": 0.295, "orbitals_of_the_edges_r2scan": {"valence": {"O 2p": 0.979, "Al 3p": 0.006}, "conduction": {"O 2s": 0.289, "O 2p": 0.094, "In 5s": 0.16, "Al 3s": 0.135, "Al 3p": 0.008, "Ga 4s": 0.299, "Ga 4p": 0.01}}, "gap_eV": {"r²SCAN": 3.576, "HSE06": 4.678, "dielectric-dependent hybrid": 5.869, "that hybrid with spin–orbit coupling": 5.87}, "structure_before_relaxing_A": {"symbols": ["O", "O", "O", "O", "O", "O", "O", "O", "O", "O", "O", "O", "In", "Al", "Al", "Al", "Ga", "Al", "Ga", "Ga"], "cell": [[5.738, 0.0, 0.0], [-2.903396, 11.732079, 0.0], [0.0, 0.0, 3.036842]], "positions": [[0.15212, 1.935793, 0.0], [2.728206, 2.02965, 0.0], [0.034582, 5.819111, 0.0], [2.800022, 5.912968, 0.0], [0.106397, 9.70243, 0.0], [2.682484, 9.796286, 0.0], [4.25172, 0.046928, 1.518421], [1.558095, 3.83639, 1.518421], [4.134182, 3.930247, 1.518421], [-1.299578, 7.801833, 1.518421], [1.276508, 7.895689, 1.518421], [-1.417117, 11.685151, 1.518421], [2.949113, 3.988907, 0.0], [-0.114509, 7.743172, 0.0], [1.337189, 1.877133, 1.518421], [1.497415, 9.854947, 1.518421], [4.300404, 1.055887, 0.0], [-1.4658, 10.676192, 0.0], [-0.014102, 4.810153, 1.518421], [2.848706, 6.921927, 1.518421]]}, "structure_after_relaxing_A": {"symbols": ["O", "O", "O", "O", "O", "O", "O", "O", "O", "O", "O", "O", "In", "Al", "Al", "Al", "Ga", "Al", "Ga", "Ga"], "cell": [[5.738, 0.0, 0.0], [-2.903396, 11.732079, 0.0], [0.0, 0.0, 3.028014]], "positions": [[0.172858, 1.751741, 0.0], [2.630339, 1.83887, 0.0], [0.08072, 5.971603, 0.0], [2.833735, 6.104605, 0.0], [0.080886, 9.735283, 0.0], [2.658951, 9.824903, 0.0], [4.228905, -0.048521, 1.514007], [1.431472, 3.708278, 1.514007], [4.324715, 3.861229, 1.514007], [-1.201393, 7.883424, 1.514007], [1.254972, 8.013611, 1.514007], [-1.470219, 11.568715, 1.514007], [2.929046, 4.000389, 0.0], [-0.069162, 7.843979, 0.0], [1.286619, 1.709926, 1.514007], [1.47397, 9.883959, 1.514007], [4.268741, 0.970245, 0.0], [-1.493194, 10.63868, 0.0], [0.037995, 4.925701, 1.514007], [2.886082, 7.134175, 1.514007]]}}], "superlattice": {"thicknesses_A": {"β-Al₀.₇₅Ga₁.₂₅O₃": 10.4, "β-AlIn₀.₂₅Ga₀.₇₅O₃": 10.6}, "atoms_held": [2, 5, 9, 12, 16, 19, 22, 25, 29, 32, 36, 39, 44, 47, 50, 53, 58, 61, 64, 67, 71, 74, 78, 81, 85, 88, 93, 96, 100, 103, 107, 110, 113, 116, 121, 124, 127, 130, 135, 138], "structure_before_relaxing_A": {"symbols": ["O", "O", "O", "O", "O", "O", "O", "O", "O", "O", "O", "O", "O", "O", "O", "O", "O", "O", "O", "O", "O", "O", "O", "O", "O", "O", "O", "O", "O", "O", "O", "O", "O", "O", "O", "O", "O", "O", "O", "O", "O", "O", "Al", "Al", "Al", "Al", "Al", "Al", "Al", "Al", "Al", "Al", "Ga", "Ga", "Ga", "Ga", "Ga", "Ga", "Ga", "Ga", "Ga", "Ga", "Ga", "Ga", "Ga", "Ga", "Ga", "Ga", "Ga", "Ga", "O", "O", "O", "O", "O", "O", "O", "O", "O", "O", "O", "O", "O", "O", "O", "O", "O", "O", "O", "O", "O", "O", "O", "O", "O", "O", "O", "O", "O", "O", "O", "O", "O", "O", "O", "O", "O", "O", "O", "O", "O", "O", "In", "In", "In", "Al", "Al", "Al", "Al", "Al", "Al", "Al", "Al", "Al", "Al", "Al", "Ga", "Ga", "Ga", "Al", "Al", "Al", "Al", "Ga", "Ga", "Ga", "Ga", "Ga", "Ga", "Ga"], "cell": [[5.738, 0.0, 0.0], [-2.903396, 11.732079, 0.0], [0.0, 0.0, 21.005604]], "positions": [[0.208004, 1.953868, 0.0], [0.208004, 1.953868, 2.973587], [0.208004, 1.953868, 5.947174], [0.208004, 1.953868, 8.920761], [2.710891, 2.075685, 2.973587], [2.710891, 2.075685, 5.947174], [2.710891, 2.075685, 8.920761], [0.019542, 5.85516, 0.0], [0.019542, 5.85516, 2.973587], [0.019542, 5.85516, 5.947174], [0.019542, 5.85516, 8.920761], [2.798989, 5.834285, 2.973587], [2.798989, 5.834285, 5.947174], [2.798989, 5.834285, 8.920761], [0.080509, 9.649936, 0.0], [0.080509, 9.649936, 2.973587], [0.080509, 9.649936, 5.947174], [0.080509, 9.649936, 8.920761], [2.70541, 9.78351, 2.973587], [2.70541, 9.78351, 5.947174], [2.70541, 9.78351, 8.920761], [4.257364, 0.053898, 1.486793], [4.257364, 0.053898, 4.46038], [4.257364, 0.053898, 7.433967], [1.571164, 3.815975, 1.486793], [1.571164, 3.815975, 4.46038], [1.571164, 3.815975, 7.433967], [1.571164, 3.815975, 10.407554], [4.086894, 3.926455, 1.486793], [4.086894, 3.926455, 4.46038], [4.086894, 3.926455, 7.433967], [-1.266184, 7.754303, 1.486793], [-1.266184, 7.754303, 4.46038], [-1.266184, 7.754303, 7.433967], [-1.266184, 7.754303, 10.407554], [1.24166, 7.859703, 1.486793], [1.24166, 7.859703, 4.46038], [1.24166, 7.859703, 7.433967], [1.49133, 0.043348, 1.486793], [1.49133, 0.043348, 4.46038], [1.49133, 0.043348, 7.433967], [1.49133, 0.043348, 10.407554], [2.919724, 3.990357, 0.0], [2.919724, 3.990357, 2.973587], [2.919724, 3.990357, 5.947174], [2.919724, 3.990357, 8.920761], [-0.10968, 7.711602, 2.973587], [-0.10968, 7.711602, 5.947174], [-0.10968, 7.711602, 8.920761], [1.368629, 1.90306, 1.486793], [1.368629, 1.90306, 4.46038], [1.368629, 1.90306, 7.433967], [1.4819, 9.856323, 1.486793], [1.4819, 9.856323, 4.46038], [1.4819, 9.856323, 7.433967], [1.4819, 9.856323, 10.407554], [4.317412, 1.122059, 0.0], [4.317412, 1.122059, 2.973587], [4.317412, 1.122059, 5.947174], [4.317412, 1.122059, 8.920761], [-1.453386, 10.705687, 2.973587], [-1.453386, 10.705687, 5.947174], [-1.453386, 10.705687, 8.920761], [-0.030738, 4.787496, 1.486793], [-0.030738, 4.787496, 4.46038], [-0.030738, 4.787496, 7.433967], [2.850003, 6.906006, 1.486793], [2.850003, 6.906006, 4.46038], [2.850003, 6.906006, 7.433967], [2.850003, 6.906006, 10.407554], [0.172858, 1.751741, 11.921561], [0.172858, 1.751741, 14.949575], [0.172858, 1.751741, 17.97759], [2.630339, 1.83887, 11.921561], [2.630339, 1.83887, 14.949575], [2.630339, 1.83887, 17.97759], [2.630339, 1.83887, -0.0], [0.08072, 5.971603, 11.921561], [0.08072, 5.971603, 14.949575], [0.08072, 5.971603, 17.97759], [2.833735, 6.104605, 11.921561], [2.833735, 6.104605, 14.949575], [2.833735, 6.104605, 17.97759], [2.833735, 6.104605, -0.0], [0.080886, 9.735283, 11.921561], [0.080886, 9.735283, 14.949575], [0.080886, 9.735283, 17.97759], [2.658951, 9.824903, 11.921561], [2.658951, 9.824903, 14.949575], [2.658951, 9.824903, 17.97759], [2.658951, 9.824903, -0.0], [1.325509, 11.683558, 10.407554], [1.325509, 11.683558, 13.435568], [1.325509, 11.683558, 16.463583], [1.325509, 11.683558, 19.491596], [1.431472, 3.708278, 13.435568], [1.431472, 3.708278, 16.463583], [1.431472, 3.708278, 19.491596], [4.324715, 3.861229, 10.407554], [4.324715, 3.861229, 13.435568], [4.324715, 3.861229, 16.463583], [4.324715, 3.861229, 19.491596], [-1.201393, 7.883424, 13.435568], [-1.201393, 7.883424, 16.463583], [-1.201393, 7.883424, 19.491596], [1.254972, 8.013611, 10.407554], [1.254972, 8.013611, 13.435568], [1.254972, 8.013611, 16.463583], [1.254972, 8.013611, 19.491596], [-1.470219, 11.568715, 13.435568], [-1.470219, 11.568715, 16.463583], [-1.470219, 11.568715, 19.491596], [2.929046, 4.000389, 11.921561], [2.929046, 4.000389, 14.949575], [2.929046, 4.000389, 17.97759], [-0.069162, 7.843979, 11.921561], [-0.069162, 7.843979, 14.949575], [-0.069162, 7.843979, 17.97759], [-0.069162, 7.843979, -0.0], [1.286619, 1.709926, 10.407554], [1.286619, 1.709926, 13.435568], [1.286619, 1.709926, 16.463583], [1.286619, 1.709926, 19.491596], [1.47397, 9.883959, 13.435568], [1.47397, 9.883959, 16.463583], [1.47397, 9.883959, 19.491596], [4.268741, 0.970245, 11.921561], [4.268741, 0.970245, 14.949575], [4.268741, 0.970245, 17.97759], [-1.493194, 10.63868, 11.921561], [-1.493194, 10.63868, 14.949575], [-1.493194, 10.63868, 17.97759], [-1.493194, 10.63868, -0.0], [0.037995, 4.925701, 10.407554], [0.037995, 4.925701, 13.435568], [0.037995, 4.925701, 16.463583], [0.037995, 4.925701, 19.491596], [2.886082, 7.134175, 13.435568], [2.886082, 7.134175, 16.463583], [2.886082, 7.134175, 19.491596]]}, "structure_after_relaxing_A": {"symbols": ["O", "O", "O", "O", "O", "O", "O", "O", "O", "O", "O", "O", "O", "O", "O", "O", "O", "O", "O", "O", "O", "O", "O", "O", "O", "O", "O", "O", "O", "O", "O", "O", "O", "O", "O", "O", "O", "O", "O", "O", "O", "O", "Al", "Al", "Al", "Al", "Al", "Al", "Al", "Al", "Al", "Al", "Ga", "Ga", "Ga", "Ga", "Ga", "Ga", "Ga", "Ga", "Ga", "Ga", "Ga", "Ga", "Ga", "Ga", "Ga", "Ga", "Ga", "Ga", "O", "O", "O", "O", "O", "O", "O", "O", "O", "O", "O", "O", "O", "O", "O", "O", "O", "O", "O", "O", "O", "O", "O", "O", "O", "O", "O", "O", "O", "O", "O", "O", "O", "O", "O", "O", "O", "O", "O", "O", "O", "O", "In", "In", "In", "Al", "Al", "Al", "Al", "Al", "Al", "Al", "Al", "Al", "Al", "Al", "Ga", "Ga", "Ga", "Al", "Al", "Al", "Al", "Ga", "Ga", "Ga", "Ga", "Ga", "Ga", "Ga"], "cell": [[5.738, 0.0, 0.0], [-2.903396, 11.732079, 0.0], [0.0, 0.0, 21.005604]], "positions": [[0.204773, 1.850362, -0.022313], [0.219349, 1.920555, 2.954784], [0.208004, 1.953868, 5.947174], [0.218608, 1.862613, 8.923441], [2.70819, 2.063966, 2.960374], [2.710891, 2.075685, 5.947174], [2.702655, 2.03998, 8.913801], [0.04236, 5.92237, 0.006489], [0.01908, 5.864809, 2.970367], [0.019542, 5.85516, 5.947174], [0.04136, 5.911281, 8.901096], [2.788089, 5.839673, 2.963667], [2.798989, 5.834285, 5.947174], [2.800454, 5.854607, 8.947699], [0.050211, 9.698134, -0.052679], [0.082316, 9.65096, 2.97006], [0.080509, 9.649936, 5.947174], [0.08745, 9.661207, 8.913429], [2.70201, 9.793712, 2.958318], [2.70541, 9.78351, 5.947174], [2.699227, 9.763535, 8.943705], [4.240435, 0.043379, 1.486332], [4.257364, 0.053898, 4.46038], [4.258691, 0.046834, 7.425035], [1.556343, 3.802303, 1.47648], [1.571164, 3.815975, 4.46038], [1.564433, 3.811397, 7.430691], [1.512039, 3.76256, 10.286529], [4.08021, 3.94569, 1.511527], [4.086894, 3.926455, 4.46038], [4.087183, 3.934999, 7.402565], [-1.274821, 7.778199, 1.476781], [-1.266184, 7.754303, 4.46038], [-1.272189, 7.763914, 7.430203], [-1.243218, 7.819418, 10.411979], [1.248348, 7.891112, 1.459374], [1.24166, 7.859703, 4.46038], [1.243887, 7.866301, 7.430253], [1.481449, -0.035249, 1.39579], [1.49133, 0.043348, 4.46038], [1.494271, 0.019198, 7.448575], [1.453067, -0.068031, 10.50222], [2.903556, 3.975063, 0.049836], [2.91308, 3.986429, 2.980699], [2.919724, 3.990357, 5.947174], [2.907926, 3.976865, 8.857073], [-0.114045, 7.729202, 2.971683], [-0.10968, 7.711602, 5.947174], [-0.10507, 7.757043, 8.908665], [1.364429, 1.846401, 1.457544], [1.368629, 1.90306, 4.46038], [1.366768, 1.873435, 7.439431], [1.499567, 9.868279, 1.44347], [1.4819, 9.856323, 4.46038], [1.484983, 9.860321, 7.439574], [1.491788, 9.870928, 10.458164], [4.296911, 1.068772, -0.028562], [4.317309, 1.111261, 2.967996], [4.317412, 1.122059, 5.947174], [4.304968, 1.1005, 8.920768], [-1.449729, 10.710871, 2.950181], [-1.453386, 10.705687, 5.947174], [-1.459843, 10.68836, 8.94904], [-0.034721, 4.809005, 1.47311], [-0.030738, 4.787496, 4.46038], [-0.033346, 4.801503, 7.439555], [2.847741, 6.908234, 1.472359], [2.850003, 6.906006, 4.46038], [2.848015, 6.908447, 7.435304], [2.863994, 7.007735, 10.388266], [0.174075, 1.843196, 11.925173], [0.172858, 1.751741, 14.949575], [0.169373, 1.804712, 17.988084], [2.644207, 1.876617, 11.932731], [2.630339, 1.83887, 14.949575], [2.640501, 1.857111, 17.975955], [2.701773, 2.031707, -0.012726], [0.032947, 5.902682, 11.90131], [0.08072, 5.971603, 14.949575], [0.041793, 5.916563, 18.010645], [2.80839, 6.080779, 11.957981], [2.833735, 6.104605, 14.949575], [2.807166, 6.079976, 17.949525], [2.792857, 5.860252, -0.044223], [0.058151, 9.709969, 11.958026], [0.080886, 9.735283, 14.949575], [0.070439, 9.720635, 17.998497], [2.691564, 9.825312, 12.00247], [2.658951, 9.824903, 14.949575], [2.652334, 9.849401, 17.969322], [2.694891, 9.84107, -0.095048], [1.331859, 11.759329, 10.400869], [1.327271, 11.689305, 13.42832], [1.325509, 11.683558, 16.463583], [1.321698, 11.705087, 19.50654], [1.451911, 3.716802, 13.421098], [1.431472, 3.708278, 16.463583], [1.504619, 3.755247, 19.615826], [4.200665, 3.893987, 10.19368], [4.320993, 3.846638, 13.417967], [4.324715, 3.861229, 16.463583], [4.190501, 3.904516, 19.706662], [-1.200321, 7.862639, 13.439112], [-1.201393, 7.883424, 16.463583], [-1.241567, 7.814058, 19.494767], [1.236355, 7.911493, 10.430901], [1.245898, 8.00247, 13.44242], [1.254972, 8.013611, 16.463583], [1.254682, 7.972771, 19.488185], [-1.463441, 11.601351, 13.4572], [-1.470219, 11.568715, 16.463583], [-1.446951, 11.631189, 19.46511], [2.961166, 4.012341, 11.865312], [2.929046, 4.000389, 14.949575], [2.95204, 3.999435, 18.027601], [-0.091855, 7.790563, 11.915217], [-0.069162, 7.843979, 14.949575], [-0.085839, 7.806158, 17.997934], [-0.105106, 7.77805, -0.006801], [1.328342, 1.804521, 10.428786], [1.297642, 1.746983, 13.445093], [1.286619, 1.709926, 16.463583], [1.324565, 1.781342, 19.488115], [1.464826, 9.877172, 13.457724], [1.47397, 9.883959, 16.463583], [1.465183, 9.872031, 19.465295], [4.289449, 1.010075, 11.937379], [4.268741, 0.970245, 14.949575], [4.280907, 0.972272, 17.979871], [-1.478225, 10.659861, 11.964865], [-1.493194, 10.63868, 14.949575], [-1.492631, 10.648227, 17.979197], [-1.474797, 10.672744, -0.055138], [0.005626, 4.847732, 10.379929], [0.041307, 4.90804, 13.443933], [0.037995, 4.925701, 16.463583], [0.002179, 4.852231, 19.53378], [2.879966, 7.135017, 13.442666], [2.886082, 7.134175, 16.463583], [2.856441, 7.01499, 19.51879]]}}, "run_times": ["r²SCAN relaxation of a strained layer in the DFT code (20 atoms): 28 s on 16 vCPUs (AMD EPYC).", "r²SCAN bands and permittivity of a strained layer in the DFT code (20 atoms): 78 s on 16 vCPUs (AMD EPYC).", "r²SCAN, HSE06, dielectric-dependent hybrid and spin–orbit levels of a strained layer in the DFT code (20 atoms): 82 s on 16 vCPUs (AMD EPYC).", "r²SCAN relaxation of a strained layer in the DFT code (20 atoms): 83 s on 16 vCPUs (Intel Xeon).", "r²SCAN bands and permittivity of a strained layer in the DFT code (20 atoms): 478 s on 16 vCPUs (Intel Xeon).", "r²SCAN, HSE06, dielectric-dependent hybrid and spin–orbit levels of a strained layer in the DFT code (20 atoms): 75 s on 16 vCPUs (AMD EPYC).", "r²SCAN relaxation of the superlattice (140 atoms): 110 s on 16 vCPUs (AMD EPYC)."]}